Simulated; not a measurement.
{"formula": "Eu4Re6O19", "space_group": "I23", "property": "plasma frequency and Fermi velocity", "method": {"name": "r²SCAN", "program": "The DFT code and BoltzTraP2 26.3.1", "known_error": "In our tests on 28 metals, its plasma frequencies missed the measured ones by 13% in the median and were mostly too high, most of all in the magnets Fe and FeSn, at 1.7 and 2.6 times the measured."}, "notes": ["BoltzTraP2 interpolated the bands from 584 irreducible k-points. The sums over the Fermi surface are at 300 K, without spin–orbit coupling. The plasma frequency is Drude's, unscreened. All electrons are taken to have one mean free path λ, which isn't calculated. Correlations that make electrons heavier are left out.", "r²SCAN puts europium's filled 4f states too high, so the real crystal may be a semiconductor, with no Fermi surface.", "These are the figures of the magnetic order that is given, and can change much with that order.", "The remaining notes are on the crystal's structure and ground state.", "r²SCAN can make the volume of a compound of divalent Eu 5% too small. It also binds trivalent Eu too weakly, by about 0.6 eV for each Eu atom beyond its usual error, in our test against measurement.", "r²SCAN can choose the wrong magnetic order in a metal."], "caution": "The crystal's structure or ground state is in some doubt; see the notes after the results.", "structure": {"cell": {"a": 9.056}, "sites": [["Eu", "8c", 0.1504, 0.1504, 0.1504], ["Re", "12e", 0.1323, 0.5, 0], ["O", "2a", 0, 0, 0], ["O", "12d", 0.324, 0, 0], ["O", "24f", -0.0023, 0.2862, 0.3467]], "relaxed_in": "r²SCAN", "starting_structure": "a guess, made by putting other elements into another crystal's structure, and relaxing or resizing it with learned potentials"}, "values": {"plasma_frequency_eV": 0.95, "rms_fermi_velocity_1e5_m_per_s": 0.67, "resistivity_times_mean_free_path_1e-16_ohm_m2": 63.4, "spin_polarisation_of_current_percent": -62}, "ground_state": {"method": "r²SCAN", "program": "dft", "energy_above_hull_meV_per_atom": 0, "magnetic_order": "ferromagnetic", "kind_of_order_is_decided_in_this_method": false}, "notes_on_the_results": {"notes": ["The mean plasma frequency is 0.42 eV for the majority spin and 0.86 eV for the minority spin, which add in squares. In these sums the two spins have 0.90 and 0.09 states per eV and atom, with root-mean-square velocities of 0.31 and 2.03 × 10⁵ m/s. With one relaxation time, the current's spin polarisation is 62%, in favour of the minority spin.", "The remaining notes are on the crystal's structure and ground state.", "Its Eu has a moment of about 6 μB, which marks it as trivalent, or nearly so. The real trivalent ion has no moment in its ground state, since its orbital moment, which is left out here, cancels its spin. r²SCAN also puts its one empty majority-spin 4f level at or just above the Fermi level, which closes any real gap or makes it far too narrow.", "The magnetic order is undecided, since the lowest states are too close to rank with confidence.", "r²SCAN puts europium's filled 4f states too high, which often closes a gap, and then makes its magnetic order unreliable. In that functional the crystal's electrons nearly fill whole bands, so the real one may well be a semiconductor."]}, "run_times": {"this_property": ["r²SCAN single point with band energies, 10 runs (29 atoms, 256 k-points, spin-polarised): from 48 s (bands at 37 k-points) to 13 min (bands at 320 k-points) on 16 vCPUs (Intel Xeon), summing to 53 min.", "BoltzTraP2, band interpolation and Boltzmann transport, 5 runs (29 atoms): from 4 s (16 bands, 98 irreducible k-points) to 13 s (16 bands, 211 irreducible k-points) on 4 vCPUs, summing to 41 s.", "Together these used 14 vCPU-hours."]}}